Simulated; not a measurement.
{"formula": "AuZn2", "space_group": "I4/mmm", "property": "optical response and colour of a metal", "method": {"name": "r²SCAN", "program": "dft", "known_error": "In our tests on 21 metals, its reflectance near 633 nm missed the measured one by 4 percentage points in the median, but by 19 to 28 in copper, TiN and AuAl₂, and in an earlier test by 38 in VN."}, "notes": ["The spectrum is that of independent particles, without local fields or spin–orbit coupling. The free electrons' damping isn't calculated, but taken as 0.1 eV. The transitions between bands are smeared by 0.1 eV, and their lifetimes, which would smooth peaks and dips, are left out.", "A reflectance is a flat surface's at normal incidence, and the colour is that of its mirror reflection in daylight. They and ε are means over polarisations. The film is free-standing and has that mean ε, and the sunlight is AM1.5G. The sphere is far smaller than the wavelength, and a value for a range is a mean over photon energy. The dip is the lowest clear local minimum from 390 to 750 nm, and its place is only rough.", "r²SCAN puts the filled d bands of Au too high, so any transitions from them begin too low, in a true metal by some tenths of an eV.", "The lowest plasmon is taken as the first energy at which ε₁ rises through zero with an ε₂ under 2, or under 5 if that zero is sharp. The strongest peak of energy loss can lie far higher. Over 8 eV ε₁ often grazes zero, so the plasmon can be many eV wide, and another zero could have counted. Its energy hasn't been tested against measurement."], "caution": "The crystal's structure or ground state is in some doubt; see the notes after the results.", "values": {"unscreened_plasma_energy_of_free_electrons_eV": 8.67, "least_unscreened_plasma_energy_over_polarisations_eV": 8.45, "polarisation_of_plasmon_and_onset": "none, as they are those of the mean ε", "lowest_plasmon_eV": 11.81, "interband_onset_eV": null, "reflectance_percent": {"450 nm": 64, "550 nm": 63, "633 nm": 83, "650 nm": 84}, "permittivity_at_633_nm": {"ε1": -21, "ε2": 9.8}, "dip_in_reflectance": {"wavelength_nm": 520, "reflectance_percent": 59}, "interband_ε2": {"0.5 eV": 30, "0.75 eV": 39, "1 eV": 39, "1.25 eV": 43, "1.5 eV": 19, "2 eV": 8.4, "3 eV": 13, "5 eV": 4.1}, "plasmonic_quality_−ε1/ε2_at_633_nm": 2.1, "colour_CIELAB": {"L*": 86, "a*": 11, "b*": 4, "C*": 12}, "sunlight_absorbed_by_an_opaque_piece_percent": 21, "daylight_through_a_10_nm_film_percent": 34, "width_of_hyperbolic_range_eV": 0.0, "absorption_of_a_small_sphere_in_water_um2_per_um3": {"400 to 700 nm": 15, "700 to 1350 nm": 1.7}, "mean_interband_ε2_from_800_to_2500_nm": 36}, "structure": {"cell": {"a": 3.339, "c": 8.217}, "sites": [["Au", "2a", 0, 0, 0], ["Zn", "4e", 0, 0, 0.3313]], "relaxed_in": "r²SCAN", "starting_structure": "a calculated one, made by putting other elements into a structure from the Materials Project or the Crystallography Open Database and relaxing it with the learned potential PET-OMat"}, "ground_state": {"method": "r²SCAN", "program": "dft", "energy_above_hull_meV_per_atom": 22, "magnetic_order": "none"}, "notes_on_the_results": {"notes": ["The free electrons' plasma energy is 8.67 eV (8.8 across c and 8.4 along c). With the transitions between bands, the lowest plasmon lies at 11.81 eV, where the mean ε₁ rises through zero and ε₂, with the free electrons' part, is 1.7.", "Up to 8 eV, the mean ε₂ of the transitions between bands has local peaks of 46 at 1.1 eV and 13 at 2.7 eV. It is already over 1 at 0.3 eV, the lowest energy that is looked at, so no onset is given. A clear window, in which it stays under 1 just above the plasmon, is looked for only where the plasmon lies under 5 eV.", "At 633 nm, depending on the polarisation, it reflects 86% across c and 77% along c, a contrast of 9 points.", "Between 0.5 and 5 eV, a small sphere of it in water absorbs with its most prominent peak at 2.17 eV, where its cross-section for each volume is 21 μm² per μm³ and ε is −3.2 + 4.8i for the polarisation that absorbs most. By 5 eV that cross-section has risen further, to 129. The sphere's plasmon needs ε₁ near −3.5 and a small ε₂.", "From 2.26 eV to 2.83 eV, ε₁ is negative for one polarisation and positive for another. But to count as hyperbolic it has to be larger in size than ε₂ in both, and no such range is 0.05 eV wide. Within that stretch it comes nearest at 2.40 eV, where ε is −12 + 11i across c and 5.4 + 9.5i along c.", "The remaining notes are on the crystal's structure and ground state.", "Another structure of this formula, one built by analogy with a form of Mg₂Au, in space group Pnma, lies 21 meV per atom below the crystal."]}, "run_times": {"this_property": ["r²SCAN single point with independent-particle optics (3 atoms, 1,600 k-points, 800-point k-mesh for the optics, 38 bands, k·p interpolation between the k-points): 43 s on 4 vCPUs (Intel Xeon)."]}}